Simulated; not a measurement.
{"what": "the O 1s and Ga 2p XPS lines at a defect", "defect": "interstitial O", "place": "0.9 Å into the amorphous InGa₃Zn₂O₈ from interface 2, amorphous InGa₃Zn₂O₈ over amorphous Al₂O₃", "stack": "amorphous Al₂O₃ on amorphous InGa₃Zn₂O₈", "series": ["XPS lines: interstitial O in a stack of amorphous Al₂O₃ on amorphous InGa₃Zn₂O₈, by its depth at interface 2, amorphous InGa₃Zn₂O₈ over amorphous Al₂O₃"], "model": "The clean cell has 270 atoms and is 11.0 × 11.0 Å in the plane. It repeats 14 Å of amorphous InGa₃Zn₂O₈ and 11 Å of amorphous Al₂O₃, with no vacuum. The periodic stack has 14 Å of amorphous InGa₃Zn₂O₈ and 11 Å of amorphous Al₂O₃, with two abrupt interfaces and no hydrogen. Both glasses were melted and quenched together, with walls to keep their cations from mixing, on the learned potential NEP89, and then annealed on the learned potential PET-MAD, while a restraint kept the layers from polarising along the normal. This one was chosen from 8 that r²SCAN relaxed, by their energies, gaps, built-in fields and odd coordinations. It was quenched as InGaZnO₄, and Ga then replaced half of the In, evenly in depth and on the sites with fewer neighbours. r²SCAN aged it by keeping whichever of 1022 local disturbances lowered it, and relaxed its atoms and its period at a fixed area. The glass rearranged on that replacement, with atoms moving by up to 2.2 Å, so a site may have other neighbours than in the InGaZnO₄ stack. It is one model of many possible local structures.", "method": "XPS binding energies by ΔSCF in VASP 6.6.1, with plane waves to 420 eV and PAW potentials, in the screened hybrid HSE06, the meta-GGA r²SCAN and the GGA PBEsol, each self-consistent. A binding energy is the total energy with one core electron taken from one atom, less the ground state's, with the atoms held. The valence electrons relax about the hole. The hole is spherical and has no spin, and the other core electrons are frozen, so there are no multiplets, spin–orbit splittings, satellites or widths. The structures were relaxed beforehand in our DFT code's HSE06. The runs have the one k-point (¼, ¼, ¼). The electron leaves the cell, and the hole's periodic images are removed by this study's own solution of Komsa and Pasquarello's model, with the layers' calculated optical permittivities. That leaves a lone hole at its nearest interface, with the thick layer on each side going on for ever, and with any layer of under 8.5 Å between them as it is. No layer has free carriers. The defect has the lowest form that a search found near its site, from starts that were built by rule or proposed by learned potentials. It's named as it was built, and its bonds show what it became. Only a few of the added and near atoms have a hole. Most near ones were picked for a bond to an added atom or for the largest change of their potential in our DFT code, so they aren't typical. Each charge has the spin that a search for lower electronic states found in our DFT code, and keeps it with the hole. Of the charges that stayed at the defect, those given are up to three that HSE06 has lowest as the Fermi level crosses the upper half of the gap of amorphous InGa₃Zn₂O₈, with the one at its top, and the neutral one of a bare O vacancy. None under −4 was tried, and those over +4 only for some impurities and added protons. The defect's own images are removed by that model too, with static permittivities, and its cell is lined up with the clean stack at the far atoms. The PAW files are Al_GW, Ga_d, In_d, O and Zn. VASP's warning from BRMIX comes once, as a charged cell's run starts from neutral atoms' densities, and is harmless there. Where mixing didn't settle, a run went on by direct minimisation, and any error from FEXCP is that first try's.", "known_errors": "Against measurements, this study's HSE06 values (r²SCAN's at metals) were off on average by 0.32 eV (28.4%) in 55 shifts of atoms at interfaces or defects (with the right sign in 50 of the 51 of 0.3 eV or more), 0.33 eV (12.1%) in 16 shifts between layers (with the right sign in 16 of the 16 of 0.3 eV or more) and 0.42 eV (42% of a typical shift of 1 eV) in 38 lines counted from another element's or from a metal's Fermi level. Our marks are 25% with nine right signs in ten for each of the first two groups, and 0.5 eV for the third. By those, the first misses. Without GeO₂'s values, whose miss led us to change Ge's PAW file, the first group was 0.29 eV (26.6%) off, and the first misses. 49 more measured values have no calculated one. A measured peak's assignment to a bonding is itself often inferred, and some were measured on another shell, as Ga's and Ge's 3d. Of the shifts in the first two groups, O's 12 were 0.50 eV (32.1%) off; Ga's 6 were 0.39 eV (55%) off, too small. As a test of the frozen core, HSE06's shifts between gas molecules were set against all-electron ΔSCF in PySCF: O 1s was, on average over 15 shifts, 0.02 eV (1%) off; Ga 2p was, on average over 2 shifts, 0.08 eV (5%) too large. In r²SCAN, a cell of twice the area moved six shifts in three clean stacks by up to 0.04 eV (4% of a shift of 1 eV), and a 4 × 4 mesh of k-points by up to 0.01. A shift between two layers includes this model's interface dipole. Its error can only be judged from the band offsets, which have the functional's own error too. Over this study's defects the size checks average 0.02, 0.03 and 0.07 eV at charges 0, ±1 and ±2 (about 9, 3 and 6% of the initial-state changes), though far-reaching forms have none. At ±3 and ±4, where few have one, the correction for the defect's images averages 0.4 eV (25%). No higher charge has one, so those are the least sure. ", "notes": ["With the defect in charge −2, the added atom has pushed one of the stack's own over 2 Å away; O135 lies 2.6 Å from its own site in the clean stack; 22 bonds beyond the defect's own atoms have formed or broken, so the changes include a rearrangement of the stack.", "A hole and its periodic images can pull an empty level under the filled ones, and the lowest state then has electrons in that level, which sudden photoemission need not put there. Where that happened or was likely, or the run didn't settle, the value is instead that of the state which direct minimisation reaches from the ground state's orbitals, with no empty bands, of which VASP warns. That is so in r²SCAN for O271 in charge 0.", "No value is given where the hole pulls an empty level under the filled ones, and draws electrons into it, which sudden photoemission need not do. That is so in PBEsol for O271 in charge 0, and in r²SCAN and PBEsol for O135 in charge 0."], "conventions": "A shift is positive where the binding energy is higher, and counts from a layer's mean line in the clean stack: O 1s and Ga 2p from that of the amorphous InGa₃Zn₂O₈ and O 1s from that of the amorphous Al₂O₃. A mean line is that of the layer's regular inner atoms, with their mean initial state and the mean screening of up to three of them. A shift's initial-state part is that of the core's Kohn–Sham level in the ground state, and its final-state part is the rest, which comes from how the hole is screened. Where both layers have an element, each atom's shift counts from the layer in which it lies. No shift between the two layers is given, since this model's interface dipole is probably far from a real stack's. Each binding energy is calculated as a difference from the same line in a gas, and put on an absolute scale by the measured O 1s at 539.9 eV in H₂O (as given in Huang, J. Chem. Theory Comput., 20, 7990, 2024). A shift uses no measured value. The valence edge of amorphous InGa₃Zn₂O₈ is its bulk's, at the layer's middle in the clean stack, in each functional's own bands, and a crystal's includes spin–orbit coupling. Its distance from this cell's last filled level is our DFT code's, with r²SCAN's for PBEsol. A measurement from the Fermi level is higher by that level's height over the edge. An IAO charge is an atom's charge in our DFT code's intrinsic atomic orbitals, in HSE06, without the hole. Atoms keep their numbers in the clean stack. A depth counts from the plane that divides two layers, which an interface's own atoms can lie on either side of. Interface 1 is amorphous InGa₃Zn₂O₈ under amorphous Al₂O₃. Interface 2 is amorphous InGa₃Zn₂O₈ over amorphous Al₂O₃. Added atoms follow the last. A change is an atom's binding energy with the defect, less its own in the clean stack. Places in Å count from the defect's centre, with z across the layers. A size check is what a cell of twice the area, relaxed again, would add to a line's initial-state part, going by the potential at that atom in our DFT code's HSE06. The values don't include it.", "mean_lines_of_the_clean_stack": [{"line": "Ga 2p", "layer": "amorphous InGa₃Zn₂O₈", "inner_atoms": 18, "of_which_a_hole_counts_in_the_mean": 3, "shift_eV": "the zero", "Ga 2p binding energy from the valence edge of amorphous InGa₃Zn₂O₈, less that of gaseous GaCl₃ from the vacuum, eV": {"HSE06": -11.05, "r²SCAN": -10.27, "PBEsol": -10.0}, "standard_deviation_of_their_initial_state_shifts_in_PBEsol_eV": 0.25, "slope_of_the_layer's_initial_state_shifts_along_z_in_PBEsol_eV_per_nm": 0.11, "part of the line that is screening by the other layers, in the continuum model, eV": 0.03}, {"line": "O 1s", "layer": "amorphous InGa₃Zn₂O₈", "inner_atoms": 45, "of_which_a_hole_counts_in_the_mean": 3, "shift_eV": "the zero", "O 1s binding energy from the valence edge of amorphous InGa₃Zn₂O₈, eV": {"HSE06": 528.02, "r²SCAN": 528.86, "PBEsol": 529.22}, "standard_deviation_of_their_initial_state_shifts_in_PBEsol_eV": 0.39, "slope_of_the_layer's_initial_state_shifts_along_z_in_PBEsol_eV_per_nm": 0.11, "part of the line that is screening by the other layers, in the continuum model, eV": 0.03}, {"line": "O 1s", "layer": "amorphous Al₂O₃", "inner_atoms": 39, "of_which_a_hole_counts_in_the_mean": 3, "shift_eV": "the zero", "standard_deviation_of_their_initial_state_shifts_in_PBEsol_eV": 0.45, "slope_of_the_layer's_initial_state_shifts_along_z_in_PBEsol_eV_per_nm": -0.11, "part of the line that is screening by the other layers, in the continuum model, eV": -0.04}], "the_same_atoms_in_the_clean_stack": [{"atom": "O135", "place": "0.7 Å into the amorphous InGa₃Zn₂O₈ from interface 2", "bonds_angstrom": {"Al181": 1.762, "Ga5": 1.969, "Ga32": 2.192}, "bond_angles_degrees": [91, 128, 131], "iao_charge": -0.84, "O 1s shift, eV": {"HSE06": -0.52, "r²SCAN": -0.47, "PBEsol": -0.48}, "parts_of_PBEsol's_shift_eV": {"initial_state": -0.75, "final_state": 0.27}}, {"atom": "Ga5", "place": "0.9 Å into the amorphous InGa₃Zn₂O₈ from interface 2", "bonds_angstrom": {"O257": 1.878, "O121": 1.909, "O135": 1.969, "O89": 1.976, "O96": 2.086}, "iao_charge": 1.11, "Ga 2p shift, eV": {"HSE06": 0.19, "r²SCAN": 0.19, "PBEsol": 0.17}, "parts_of_PBEsol's_shift_eV": {"initial_state": 0.05, "final_state": 0.12}}], "with_the_defect": [{"charge": "0", "net_spin_moment_mu_B": 0, "place": "0.9 Å into the amorphous InGa₃Zn₂O₈ from interface 2", "new_bonds_angstrom": {"Ga32–O271": 2.13, "O135–O271": 1.47, "Al150–O236": 2.2, "Al181–O271": 1.89}, "broken_bonds_angstrom": {"Ga6–O258": 2.55, "Ga32–O135": 3.12}, "atoms_with_a_hole": [{"atom": "O271", "which": "added", "place": "0.9 Å into the amorphous InGa₃Zn₂O₈ from interface 2", "bonds_angstrom": {"O135": 1.474, "Al181": 1.888, "Ga32": 2.132}, "bond_angles_degrees": [66, 119, 136], "iao_charge": -0.44, "O 1s shift, eV": {"HSE06": 1.77, "r²SCAN": 1.68}, "size_check_eV": -0.05}, {"atom": "O135", "which": "bonded to the added O", "place": "0.8 Å into the amorphous InGa₃Zn₂O₈ from interface 2", "bonds_angstrom": {"O271": 1.474, "Al181": 1.857, "Ga5": 1.972}, "bond_angles_degrees": [68, 110, 144], "iao_charge": -0.45, "O 1s shift, eV": {"HSE06": 1.99}, "change_eV": {"HSE06": 2.5}, "size_check_eV": -0.05}, {"atom": "Ga5", "which": "2.8 Å from the defect's centre", "place": "1.0 Å into the amorphous InGa₃Zn₂O₈ from interface 2", "bonds_angstrom": {"O257": 1.86, "O121": 1.917, "O96": 1.954, "O135": 1.972, "O89": 2.043}, "iao_charge": 1.11, "Ga 2p shift, eV": {"HSE06": 0.36, "r²SCAN": 0.35, "PBEsol": 0.31}, "parts_of_PBEsol's_shift_eV": {"initial_state": 0.21, "final_state": 0.1}, "change_eV": {"HSE06": 0.17, "r²SCAN": 0.16, "PBEsol": 0.14}, "parts_of_PBEsol's_change_eV": {"initial_state": 0.17, "final_state": -0.03}, "size_check_eV": -0.05}], "near_atoms_angstrom": {"O271": [0.0, 0.0, 0.0], "O135": [0.98, -1.08, -0.17], "Al181": [1.25, 0.3, -1.38], "Ga32": [-2.07, -0.49, 0.11], "O256": [-1.64, -0.17, 1.95], "Ga34": [0.08, -0.63, 2.55], "O208": [0.1, 1.27, -2.34], "Ga5": [0.12, -2.84, 0.09], "O257": [-1.68, -2.35, 0.06], "O67": [1.76, 0.0, 2.37], "O114": [2.45, 1.47, -0.83], "O73": [-0.28, -1.4, -2.62], "O209": [-2.49, 0.19, -1.64], "Al166": [-1.17, 0.05, -2.79], "O121": [0.39, -2.41, 1.94], "O109": [-2.19, 2.11, 0.78], "O194": [2.26, -0.76, -2.44]}, "PBEsol's initial-state changes of the near atoms' lines, with no hole, eV": {"O135 1s": 2.11, "Al181 2p": 0.2, "Ga32 2p": 0.02, "O256 1s": -0.06, "Ga34 2p": 0.03, "O208 1s": -0.1, "Ga5 2p": 0.17, "O257 1s": 0.15, "O67 1s": -0.1, "O114 1s": -0.06, "O73 1s": 0.22, "O209 1s": -0.03, "Al166 2p": 0.04, "O121 1s": -0.12, "O109 1s": 0.15, "O194 1s": -0.2}}, {"charge": "−2", "net_spin_moment_mu_B": 0, "place": "0.8 Å into the amorphous InGa₃Zn₂O₈ from interface 2", "new_bonds_angstrom": {"Ga1–O91": 2.2, "Ga5–O271": 1.97, "Ga9–O135": 1.85, "Ga10–O74": 2.27, "Ga32–O271": 2.01, "Ga34–O231": 2.08, "Zn46–O136": 2.26, "Zn48–O135": 1.92, "Zn60–O81": 2.08, "O93–Al170": 1.87, "O97–Al187": 1.78, "Al150–O236": 2.14, "Al170–O222": 2.24, "Al181–O271": 1.77}, "broken_bonds_angstrom": {"Ga5–O89": 2.84, "Ga9–O92": 2.66, "Ga9–O97": 2.79, "Ga24–O231": 2.67, "Ga32–O135": 4.43, "Ga35–O91": 3.37, "Zn46–O77": 2.52, "Zn48–O93": 3.69, "O135–Al181": 3.19, "Al165–O222": 2.74, "Al187–O249": 2.65}, "atoms_with_a_hole": [{"atom": "O271", "which": "added", "place": "0.8 Å into the amorphous InGa₃Zn₂O₈ from interface 2", "bonds_angstrom": {"Al181": 1.771, "Ga5": 1.973, "Ga32": 2.011}, "bond_angles_degrees": [93, 120, 136], "iao_charge": -0.84, "O 1s shift, eV": {"HSE06": -0.75, "r²SCAN": -0.69, "PBEsol": -0.69}, "parts_of_PBEsol's_shift_eV": {"initial_state": -1.04, "final_state": 0.35}}, {"atom": "O135", "which": "2.8 Å from the defect's centre", "place": "1.4 Å into the amorphous InGa₃Zn₂O₈ from interface 2", "bonds_angstrom": {"Ga5": 1.848, "Ga9": 1.852, "Zn48": 1.923}, "bond_angles_degrees": [110, 111, 130], "iao_charge": -0.95, "O 1s shift, eV": {"HSE06": -1.01, "r²SCAN": -0.96, "PBEsol": -0.88}, "parts_of_PBEsol's_shift_eV": {"initial_state": -1.09, "final_state": 0.21}, "change_eV": {"HSE06": -0.49, "r²SCAN": -0.48, "PBEsol": -0.4}, "parts_of_PBEsol's_change_eV": {"initial_state": -0.34, "final_state": -0.06}}, {"atom": "Ga5", "which": "bonded to the added O", "place": "1.4 Å into the amorphous InGa₃Zn₂O₈ from interface 2", "bonds_angstrom": {"O135": 1.848, "O121": 1.893, "O257": 1.893, "O271": 1.973, "O96": 2.294}, "iao_charge": 1.08, "Ga 2p shift, eV": {"HSE06": -0.64, "r²SCAN": -0.62, "PBEsol": -0.6}, "parts_of_PBEsol's_shift_eV": {"initial_state": -0.67, "final_state": 0.07}, "change_eV": {"HSE06": -0.83, "r²SCAN": -0.81, "PBEsol": -0.77}, "parts_of_PBEsol's_change_eV": {"initial_state": -0.71, "final_state": -0.06}}], "near_atoms_angstrom": {"O271": [0.0, 0.0, 0.0], "Al181": [1.16, 0.69, -1.15], "Ga5": [0.18, -1.88, 0.59], "Ga32": [-2.0, -0.01, 0.23], "O257": [-1.71, -1.89, 0.43], "O208": [0.05, 1.66, -2.16], "O135": [2.03, -1.82, 0.62], "O256": [-1.73, 0.61, 2.14], "O121": [0.16, -1.57, 2.45], "O73": [-0.27, -1.02, -2.72], "Ga34": [-0.01, 0.23, 2.97], "Al166": [-1.18, 0.43, -2.71], "O209": [-2.49, 0.61, -1.54], "O114": [2.34, 1.86, -0.55], "O194": [2.22, -0.39, -2.14], "O67": [1.76, 0.6, 2.75], "Al160": [1.26, -1.79, -2.77]}, "PBEsol's initial-state changes of the near atoms' lines, with no hole, eV": {"Al181 2p": -0.21, "Ga5 2p": -0.71, "Ga32 2p": -0.3, "O257 1s": -0.48, "O208 1s": -0.44, "O135 1s": -0.34, "O256 1s": -0.22, "O121 1s": -0.95, "O73 1s": -0.31, "Ga34 2p": -0.5, "Al166 2p": -0.32, "O209 1s": -0.51, "O114 1s": -0.3, "O194 1s": -0.27, "O67 1s": -0.49, "Al160 2p": -0.42}}], "agreement_of_the_functionals_on_the_changes": {"margin": 0.1, "all methods": {"on_each_atom's_sign": {"agree": 3, "disagree": 0}, "on_each_pair's_order": {"agree": 3, "disagree": 0}}, "r²SCAN against HSE06": {"on_each_atom's_sign": {"agree": 3, "disagree": 0}, "on_each_pair's_order": {"agree": 3, "disagree": 0}, "mean_difference": 0.00667, "mean_absolute_difference_as_percent_of_the_mean_size": 2.7, "mean_absolute_difference_in_changes_between_atoms_as_percent_of_their_mean_size": 3.0}, "PBEsol against HSE06": {"on_each_atom's_sign": {"agree": 3, "disagree": 0}, "on_each_pair's_order": {"agree": 3, "disagree": 0}, "mean_difference": 0.04, "mean_absolute_difference_as_percent_of_the_mean_size": 12.1, "mean_absolute_difference_in_changes_between_atoms_as_percent_of_their_mean_size": 12.0}}, "median minutes for one hole on 32 CPUs, with each functional starting from the last one's orbitals": {"PBEsol": 8.6, "r²SCAN": 5.5, "HSE06": 62.7}, "run_times": ["single points of the ground state in VASP, in PBEsol, then r²SCAN, then HSE06, 3 runs (270 to 271 atoms): 6,343 to 7,516 s each on 32 vCPUs (AMD EPYC).", "single points with a core hole in VASP, in PBEsol, then r²SCAN, then HSE06, 17 runs (270 to 271 atoms): 3,781 to 6,833 s each on 32 vCPUs (AMD EPYC, Intel Xeon).", "single points with a core hole and no empty bands in VASP, from PBEsol's ground state, in PBEsol, then r²SCAN, 2 runs (271 atoms): 1,056 to 1,661 s each on 32 vCPUs (AMD EPYC, Intel Xeon)."]}